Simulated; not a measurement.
{"subject": "A step of wet etching: the Si–N bond of Si(NH₂)₂F–NHSiH₃, attacked in water by water, helped by H₂SO₄, with 3 further water molecules", "context": "The cluster is a free molecule that stands for one site of silicon nitride, with no lattice to hold it. The etchant is met in hot sulfuric acid. Clusters and etchants are crossed systematically, so this needn't be a workable etch, and one step's rate isn't a film's etch rate.", "cluster_smiles": "N[Si:1](N)(F)[NH:2][SiH3]", "etchant_smiles": "[OH2:3].OS(O)(=O)=O", "numbered_atoms": "1 is the centre, 2 leaves it, and 3 or an atom like it attacks. Protons on N, O, S and halogens are free to move, so the names are of the starting forms.", "total_charge": 0, "method": {"search": "A learned potential (OrbMol-v2), with a correction for the solvent that we fitted to DFT, searched at random for the complexes, intermediates and saddles, with protons passing directly or by way of the other molecules. It kept only paths on which the named etchant breaks the named bond, though a water may bind the centre too, and which leave the cluster's other bonds whole. So an attack by another of the molecules, on another bond or on a capping group may be faster. Most of that search ran on a quicker network that we taught to copy the potential, which then refined the lowest. All structures are closed shells, so no path by way of radicals, or of the solid's own electrons and holes, was searched.", "structures_and_vibrations": "B3LYP-D4 in PySCF, in a C-PCM continuum of water with SMD's radii (but at least 2 Å for metals), then converged the lowest candidates, followed each saddle downhill to both its ends by relaxations in short steps, and gave the vibrations, by differences of its forces. Its basis is def2-SVP on H to F, and def2-TZVP on heavier atoms without the main groups' f functions, with diffuse functions on N, chalcogens and halogens. Every structure, vibration and energy here is from DFT or beyond. ", "energies": "Final energies are single points by PySCF, in the def2-TZVPD basis with density fitting, in SMD's continuum of water at 25 °C, with SMD18's radii for Br and I and at least 2 Å for each metal. Elements past Kr have def2's scalar-relativistic core potentials, and there is no other relativity, no spin–orbit coupling and no counterpoise correction. The second continuum is C-PCM, with 1.2 times the van der Waals radii (1.32 Å for H, and at least 2.4 Å for metals) and no surface tensions. The values in a vacuum are on the same structures. There most ions with two or more negative charges don't bind their last electrons, which only the basis holds in. CCSD(T) is a composite estimate of its basis limit in a vacuum, with ωB97M-V's solvation energy added: Hartree–Fock in quadruple zeta, MP2's correlation extrapolated from triple and quadruple zeta (both by PySCF), and Psi4's DLPNO-CCSD(T) less its local MP2 in triple zeta, with its normal cut-offs, but for a tight one on pairs and looser ones on triples. The bases are jun-cc-pV(n+d)Z for H, B to F and Al to Cl, cc-pwCVnZ for the d block, and aug-cc-pwCVnZ less its highest diffuse shell for the heavier p block, with core potentials from Cu on. The d block's outer cores and the heavier p block's d shells are correlated, and other cores are frozen. On 14 small reactions of ours, the local approximation was 0.014 eV (0.6% of their mean size) from canonical CCSD(T) on average, and at most 0.04 eV (3%), and bound every complex a little too weakly.", "charges_and_bond_orders": "Charges, Wiberg's bond orders (both in intrinsic atomic orbitals) and frontier levels are ωB97M-V's in SMD. Atoms are numbered by their lines in that point's own structure, and angles are in degrees.", "free_energies": "A free energy adds to each method's energy the zero-point and thermal terms of a rigid rotor and harmonic oscillator, with Grimme's free-rotor entropy for soft modes, at 1 mol/L. Each state is the lowest arrangement that was found for it, with no symmetry number or entropy of conformers, so values are for one bond. Changes of conformer and of hydrogen bonds, the moves of protons away from an intermediate's centre or within the reactants' and products' complexes, and a metal's uptake of water are all taken to be fast.", "barriers_and_rates": "The barrier is the largest rise in free energy along the path, from the separate reactants, their complex, or any intermediate that is reached before that rise's top. B3LYP-D4, with estimated thermal terms, judges which minima off the path are so reached. But where such a minimum seemed deep enough to raise the barrier, and its way in lay within about 30 kJ/mol of that top, ωB97M-V at 25 °C settles it for all methods. Every method's barrier is along the path that is lowest by ωB97M-V, which needn't be its own lowest. Rates are Eyring's, with no tunnelling or recrossing. The continuum is that of pure water at 25 °C at every temperature, which is a rough stand-in for a hot or concentrated bath, and its own entropy is counted in the energy. Bringing molecules together costs a gas's entropy here, so a barrier from the separate reactants probably grows too fast with temperature, by roughly 15 kJ/mol in 100 K, and these rates give no reliable activation energy."}, "known_errors": "These calculations missed their check against measurements, in every method. On 31 measured rates of molecules in water, ωB97M-V's barriers are 13 kJ/mol (17%) off on average, which is over a hundredfold in rate. It orders 49 of 53 clearly different pairs of molecules' rates rightly, but its differences are about as far off as the measured ones are large. Against 19 etch rates of Si, Ge and their compounds, each taken as one site's barrier, it's 27 kJ/mol (30%) off, and orders only 16 of 21 clear pairs rightly, so it doesn't predict selectivities. Its 22 activation energies are 30 kJ/mol (51%) too low on average. No molecule tested an oxidation, fluoride's attack on Si, or any bond of Si or Ge but Si–O, and nothing tested HfO₂, ZrO₂, a low-k film or any III–V compound but AlN. For Si–N bonds, ωB97M-V's barriers are 38 kJ/mol (40%) too low on average against six etch rates of silicon nitride, and they wrongly make it faster than silica in dilute HF. Water's own path also runs in such a bath, so a barrier above water's doesn't mean that this etchant slows the step. In our own tests, three new searches in place of the one, with an earlier and less thorough way of following them up, moved 102 barriers by 4 kJ/mol (6%) on average, 13 of them by over 10, and by at most 26. Converging and vibrating the structures again in a triple-zeta basis on every atom moved 21 smaller cases' barriers by 1.2 kJ/mol (1.4%) on average, and by at most 4. The forces leave out the grid's response. Adding it, on a finer grid, moved 34 structures' free energies by 0.3 kJ/mol on average (0.4% of a typical barrier), and by at most 3.", "separate_reactants": {"about": "The zero of every level is the cluster alone at 1 mol/L, and the etchant together with its waters at 1 mol/L, each in the continuum. That leaves out the coming together of HSO₄⁻ and H₃O⁺ from a dilute bath, whose free energy is +13 kJ/mol by ωB97M-V at 1 mol/L, from three waters round each.", "cluster": {"centre": "Si2", "centre's_charge": 1.85, "centre's_neighbours": [{"atoms": "Si2–N5", "group": "NH(Si), which leaves", "length_ang": 1.715, "bond_order": 0.76, "charge": -1.21, "hydrogen_bonds_accepted": 0}, {"atoms": "Si2–N1", "group": "NH₂", "length_ang": 1.704, "bond_order": 0.82, "charge": -1.06, "hydrogen_bonds_accepted": 0, "angle_from_the_leaving_atom": 121}, {"atoms": "Si2–N3", "group": "NH₂", "length_ang": 1.691, "bond_order": 0.86, "charge": -1.05, "hydrogen_bonds_accepted": 0, "angle_from_the_leaving_atom": 106}, {"atoms": "Si2–F4", "group": "F", "length_ang": 1.635, "bond_order": 0.59, "charge": -0.6, "hydrogen_bonds_accepted": 0, "angle_from_the_leaving_atom": 104}], "highest_filled_eV": -9.524, "lowest_empty_eV": 0.815}, "etchant_with_its_waters": {"molecules": "HSO₄⁻ + H₃O⁺ + 3 H₂O", "highest_filled_eV": -10.392}}, "mechanism": "associative: the centre takes a new group, and the bond breaks afterwards", "lowest_path_found": [{"point": "the reactants' complex", "molecules": "Si₂H₉N₃F⁺ + HSO₄⁻ + 4 H₂O", "free_energy_at_25_C_kJ_per_mol": {"ωB97M-V": -6.6, "PBE0-D3(BJ)": -9.9, "r²SCAN-D4": -8.5, "LC-ωPBE-D3(BJ)": -7.8, "ωB97M-V in C-PCM": -14.1}, "energy_without_thermal_terms_by_ωB97M-V_kJ_per_mol": -71.0, "centre": "Si2", "centre's_charge": 1.9, "centre's_neighbours": [{"atoms": "Si2–N5", "group": "NH(Si), which leaves", "length_ang": 1.676, "bond_order": 0.87, "charge": -1.2, "hydrogen_bonds_accepted": 0}, {"atoms": "Si2–N1", "group": "NH₃", "length_ang": 1.813, "bond_order": 0.57, "charge": -0.81, "hydrogen_bonds_accepted": 0, "angle_from_the_leaving_atom": 111}, {"atoms": "Si2–N3", "group": "NH₂", "length_ang": 1.688, "bond_order": 0.87, "charge": -1.03, "hydrogen_bonds_accepted": 1, "angle_from_the_leaving_atom": 115}, {"atoms": "Si2–F4", "group": "F", "length_ang": 1.608, "bond_order": 0.64, "charge": -0.57, "hydrogen_bonds_accepted": 0, "angle_from_the_leaving_atom": 109}]}, {"point": "saddle 1", "what": "Between the two ends of its descents, Si2–O8 forms.", "unstable_mode_per_cm": "35i", "that_mode_mostly_changes": ["Si2–O8"], "free_energy_at_25_C_kJ_per_mol": {"ωB97M-V": 3.1, "PBE0-D3(BJ)": 0.0, "r²SCAN-D4": -3.0, "LC-ωPBE-D3(BJ)": -0.7, "ωB97M-V in C-PCM": 2.8}, "energy_without_thermal_terms_by_ωB97M-V_kJ_per_mol": -60.1, "centre": "Si2", "centre's_charge": 1.88, "centre's_neighbours": [{"atoms": "Si2–N5", "group": "NH(Si), which leaves", "length_ang": 1.687, "bond_order": 0.84, "charge": -1.2, "hydrogen_bonds_accepted": 0}, {"atoms": "Si2–N1", "group": "NH₃", "length_ang": 1.834, "bond_order": 0.55, "charge": -0.8, "hydrogen_bonds_accepted": 0, "angle_from_the_leaving_atom": 108}, {"atoms": "Si2–N3", "group": "NH₂", "length_ang": 1.676, "bond_order": 0.89, "charge": -1.05, "hydrogen_bonds_accepted": 0, "angle_from_the_leaving_atom": 125}, {"atoms": "Si2–F4", "group": "F", "length_ang": 1.62, "bond_order": 0.61, "charge": -0.59, "hydrogen_bonds_accepted": 0, "angle_from_the_leaving_atom": 105}, {"atoms": "Si2–O8", "group": "O(S)", "length_ang": 2.752, "bond_order": 0.08, "charge": -1.0, "hydrogen_bonds_accepted": 1, "angle_from_the_leaving_atom": 79}]}, {"point": "intermediate 1", "what": "an adduct", "molecules": "Si₂H₉N₃SO₄F⁻ + H₃O⁺ + 3 H₂O", "free_energy_at_25_C_kJ_per_mol": {"ωB97M-V": -35.1, "PBE0-D3(BJ)": -37.0, "r²SCAN-D4": -42.5, "LC-ωPBE-D3(BJ)": -40.5, "ωB97M-V in C-PCM": -37.0}, "energy_without_thermal_terms_by_ωB97M-V_kJ_per_mol": -111.3, "centre": "Si2", "centre's_charge": 1.8, "centre's_neighbours": [{"atoms": "Si2–N5", "group": "NH(Si), which leaves", "length_ang": 1.714, "bond_order": 0.81, "charge": -1.17, "hydrogen_bonds_accepted": 0}, {"atoms": "Si2–N1", "group": "NH₃", "length_ang": 1.976, "bond_order": 0.44, "charge": -0.77, "hydrogen_bonds_accepted": 0, "angle_from_the_leaving_atom": 91}, {"atoms": "Si2–N3", "group": "NH₂", "length_ang": 1.751, "bond_order": 0.73, "charge": -0.98, "hydrogen_bonds_accepted": 1, "angle_from_the_leaving_atom": 130}, {"atoms": "Si2–F4", "group": "F", "length_ang": 1.722, "bond_order": 0.47, "charge": -0.6, "hydrogen_bonds_accepted": 1, "angle_from_the_leaving_atom": 91}, {"atoms": "Si2–O11", "group": "O(S)", "length_ang": 1.708, "bond_order": 0.6, "charge": -0.95, "hydrogen_bonds_accepted": 0, "angle_from_the_leaving_atom": 121}]}, {"point": "saddle 2", "what": "Between the two ends of its descents, H30 moves from O14 to N3 and H33 moves from O7 to O14.", "unstable_mode_per_cm": "267i", "that_mode_mostly_changes": ["O7–H33", "O14–H33", "N3–H30"], "free_energy_at_25_C_kJ_per_mol": {"ωB97M-V": -22.4, "PBE0-D3(BJ)": -28.2, "r²SCAN-D4": -33.3, "LC-ωPBE-D3(BJ)": -29.9, "ωB97M-V in C-PCM": -24.8}, "energy_without_thermal_terms_by_ωB97M-V_kJ_per_mol": -90.9, "centre": "Si2", "centre's_charge": 1.82, "centre's_neighbours": [{"atoms": "Si2–N5", "group": "NH(Si), which leaves", "length_ang": 1.713, "bond_order": 0.82, "charge": -1.17, "hydrogen_bonds_accepted": 0}, {"atoms": "Si2–N1", "group": "NH₃", "length_ang": 1.87, "bond_order": 0.53, "charge": -0.78, "hydrogen_bonds_accepted": 0, "angle_from_the_leaving_atom": 118}, {"atoms": "Si2–N3", "group": "NH₂", "length_ang": 1.755, "bond_order": 0.73, "charge": -0.96, "hydrogen_bonds_accepted": 1, "angle_from_the_leaving_atom": 129}, {"atoms": "Si2–F4", "group": "F", "length_ang": 1.718, "bond_order": 0.47, "charge": -0.64, "hydrogen_bonds_accepted": 0, "angle_from_the_leaving_atom": 91}, {"atoms": "Si2–O11", "group": "O(S)", "length_ang": 1.812, "bond_order": 0.49, "charge": -0.97, "hydrogen_bonds_accepted": 0, "angle_from_the_leaving_atom": 93}], "other_changing_bonds": [{"atoms": "N3–H30", "length_ang": 1.551, "bond_order": 0.23}, {"atoms": "O7–H33", "length_ang": 1.312, "bond_order": 0.33}, {"atoms": "O14–H30", "length_ang": 1.062, "bond_order": 0.6}, {"atoms": "O14–H33", "length_ang": 1.126, "bond_order": 0.51}]}, {"point": "intermediate 2", "what": "an adduct", "molecules": "Si₂H₁₀N₃SO₄F + 4 H₂O", "free_energy_at_25_C_kJ_per_mol": {"ωB97M-V": -63.7, "PBE0-D3(BJ)": -61.0, "r²SCAN-D4": -61.4, "LC-ωPBE-D3(BJ)": -67.7, "ωB97M-V in C-PCM": -73.9}, "energy_without_thermal_terms_by_ωB97M-V_kJ_per_mol": -134.9, "centre": "Si2", "centre's_charge": 1.84, "centre's_neighbours": [{"atoms": "Si2–N5", "group": "NH(Si), which leaves", "length_ang": 1.697, "bond_order": 0.87, "charge": -1.17, "hydrogen_bonds_accepted": 0}, {"atoms": "Si2–N1", "group": "NH₃", "length_ang": 1.839, "bond_order": 0.57, "charge": -0.79, "hydrogen_bonds_accepted": 0, "angle_from_the_leaving_atom": 125}, {"atoms": "Si2–N3", "group": "NH₃", "length_ang": 1.853, "bond_order": 0.55, "charge": -0.79, "hydrogen_bonds_accepted": 0, "angle_from_the_leaving_atom": 124}, {"atoms": "Si2–F4", "group": "F", "length_ang": 1.695, "bond_order": 0.5, "charge": -0.63, "hydrogen_bonds_accepted": 0, "angle_from_the_leaving_atom": 93}, {"atoms": "Si2–O8", "group": "O(S)", "length_ang": 1.784, "bond_order": 0.51, "charge": -0.97, "hydrogen_bonds_accepted": 0, "angle_from_the_leaving_atom": 96}]}, {"point": "saddle 3", "what": "Between the two ends of its descents, Si2–O13 forms.", "unstable_mode_per_cm": "69i", "that_mode_mostly_changes": ["Si2–O13"], "free_energy_at_25_C_kJ_per_mol": {"ωB97M-V": -56.6, "PBE0-D3(BJ)": -46.1, "r²SCAN-D4": -51.6, "LC-ωPBE-D3(BJ)": -59.0, "ωB97M-V in C-PCM": -61.9}, "energy_without_thermal_terms_by_ωB97M-V_kJ_per_mol": -123.0, "centre": "Si2", "centre's_charge": 1.84, "centre's_neighbours": [{"atoms": "Si2–N5", "group": "NH(Si), which leaves", "length_ang": 1.703, "bond_order": 0.8, "charge": -1.2, "hydrogen_bonds_accepted": 0}, {"atoms": "Si2–N1", "group": "NH₃", "length_ang": 1.872, "bond_order": 0.54, "charge": -0.76, "hydrogen_bonds_accepted": 0, "angle_from_the_leaving_atom": 109}, {"atoms": "Si2–N3", "group": "NH₃", "length_ang": 1.883, "bond_order": 0.53, "charge": -0.76, "hydrogen_bonds_accepted": 0, "angle_from_the_leaving_atom": 109}, {"atoms": "Si2–F4", "group": "F", "length_ang": 1.675, "bond_order": 0.53, "charge": -0.62, "hydrogen_bonds_accepted": 0, "angle_from_the_leaving_atom": 99}, {"atoms": "Si2–O8", "group": "O(S)", "length_ang": 1.746, "bond_order": 0.56, "charge": -0.96, "hydrogen_bonds_accepted": 0, "angle_from_the_leaving_atom": 103}, {"atoms": "Si2–O13", "group": "OH₂", "length_ang": 2.877, "bond_order": 0.06, "charge": -0.8, "hydrogen_bonds_accepted": 0, "angle_from_the_leaving_atom": 175}], "other_imaginary_modes_counted_as_real_per_cm": ["11i"]}, {"point": "intermediate 3", "what": "an adduct", "molecules": "Si₂H₁₂N₃SO₅F + 3 H₂O", "free_energy_at_25_C_kJ_per_mol": {"ωB97M-V": -70.6, "PBE0-D3(BJ)": -66.3, "r²SCAN-D4": -70.6, "LC-ωPBE-D3(BJ)": -78.4, "ωB97M-V in C-PCM": -77.8}, "energy_without_thermal_terms_by_ωB97M-V_kJ_per_mol": -152.6, "centre": "Si2", "centre's_charge": 1.79, "centre's_neighbours": [{"atoms": "Si2–N5", "group": "NH(Si), which leaves", "length_ang": 1.759, "bond_order": 0.7, "charge": -1.19, "hydrogen_bonds_accepted": 0}, {"atoms": "Si2–N1", "group": "NH₃", "length_ang": 1.961, "bond_order": 0.47, "charge": -0.75, "hydrogen_bonds_accepted": 0, "angle_from_the_leaving_atom": 176}, {"atoms": "Si2–N3", "group": "NH₃", "length_ang": 1.935, "bond_order": 0.47, "charge": -0.77, "hydrogen_bonds_accepted": 0, "angle_from_the_leaving_atom": 96}, {"atoms": "Si2–F4", "group": "F", "length_ang": 1.683, "bond_order": 0.52, "charge": -0.64, "hydrogen_bonds_accepted": 0, "angle_from_the_leaving_atom": 94}, {"atoms": "Si2–O12", "group": "O(S)", "length_ang": 1.794, "bond_order": 0.5, "charge": -0.95, "hydrogen_bonds_accepted": 0, "angle_from_the_leaving_atom": 89}, {"atoms": "Si2–O13", "group": "OH₂", "length_ang": 1.887, "bond_order": 0.42, "charge": -0.7, "hydrogen_bonds_accepted": 0, "angle_from_the_leaving_atom": 93}]}, {"point": "saddle 4", "what": "Between the two ends of its descents, H29 moves from O13 to O7.", "unstable_mode_per_cm": "530i", "that_mode_mostly_changes": ["O13–H29", "O7–H29"], "free_energy_at_25_C_kJ_per_mol": {"ωB97M-V": -70.1, "PBE0-D3(BJ)": -69.2, "r²SCAN-D4": -75.5, "LC-ωPBE-D3(BJ)": -80.0, "ωB97M-V in C-PCM": -77.2}, "energy_without_thermal_terms_by_ωB97M-V_kJ_per_mol": -146.7, "note": "By ωB97M-V, with the thermal terms, it lies under a neighbouring minimum, and so is no barrier from that side.", "centre": "Si2", "centre's_charge": 1.79, "centre's_neighbours": [{"atoms": "Si2–N5", "group": "NH(Si), which leaves", "length_ang": 1.767, "bond_order": 0.69, "charge": -1.19, "hydrogen_bonds_accepted": 0}, {"atoms": "Si2–N1", "group": "NH₃", "length_ang": 1.97, "bond_order": 0.46, "charge": -0.75, "hydrogen_bonds_accepted": 0, "angle_from_the_leaving_atom": 178}, {"atoms": "Si2–N3", "group": "NH₃", "length_ang": 1.956, "bond_order": 0.46, "charge": -0.76, "hydrogen_bonds_accepted": 0, "angle_from_the_leaving_atom": 95}, {"atoms": "Si2–F4", "group": "F", "length_ang": 1.69, "bond_order": 0.51, "charge": -0.64, "hydrogen_bonds_accepted": 0, "angle_from_the_leaving_atom": 94}, {"atoms": "Si2–O12", "group": "O(S)", "length_ang": 1.816, "bond_order": 0.48, "charge": -0.95, "hydrogen_bonds_accepted": 0, "angle_from_the_leaving_atom": 88}, {"atoms": "Si2–O13", "group": "OH", "length_ang": 1.813, "bond_order": 0.5, "charge": -0.78, "hydrogen_bonds_accepted": 1, "angle_from_the_leaving_atom": 96}], "other_changing_bonds": [{"atoms": "O7–H29", "length_ang": 1.184, "bond_order": 0.44}, {"atoms": "O13–H29", "length_ang": 1.236, "bond_order": 0.39}]}, {"point": "intermediate 4", "what": "an adduct", "molecules": "Si₂H₁₁N₃SO₅F⁻ + H₃O⁺ + 2 H₂O", "free_energy_at_25_C_kJ_per_mol": {"ωB97M-V": -64.6, "PBE0-D3(BJ)": -63.3, "r²SCAN-D4": -69.2, "LC-ωPBE-D3(BJ)": -73.6, "ωB97M-V in C-PCM": -71.0}, "energy_without_thermal_terms_by_ωB97M-V_kJ_per_mol": -147.2, "centre": "Si2", "centre's_charge": 1.79, "centre's_neighbours": [{"atoms": "Si2–N5", "group": "NH(Si), which leaves", "length_ang": 1.772, "bond_order": 0.68, "charge": -1.19, "hydrogen_bonds_accepted": 0}, {"atoms": "Si2–N1", "group": "NH₃", "length_ang": 1.975, "bond_order": 0.45, "charge": -0.75, "hydrogen_bonds_accepted": 0, "angle_from_the_leaving_atom": 179}, {"atoms": "Si2–N3", "group": "NH₃", "length_ang": 1.967, "bond_order": 0.45, "charge": -0.76, "hydrogen_bonds_accepted": 0, "angle_from_the_leaving_atom": 94}, {"atoms": "Si2–F4", "group": "F", "length_ang": 1.695, "bond_order": 0.51, "charge": -0.65, "hydrogen_bonds_accepted": 0, "angle_from_the_leaving_atom": 94}, {"atoms": "Si2–O12", "group": "O(S)", "length_ang": 1.834, "bond_order": 0.46, "charge": -0.95, "hydrogen_bonds_accepted": 0, "angle_from_the_leaving_atom": 88}, {"atoms": "Si2–O13", "group": "OH", "length_ang": 1.777, "bond_order": 0.54, "charge": -0.84, "hydrogen_bonds_accepted": 1, "angle_from_the_leaving_atom": 97}]}, {"point": "saddle 5", "what": "Between the two ends of its descents, H31 moves from O14 to N5 and H32 moves from O15 to O14.", "unstable_mode_per_cm": "611i", "that_mode_mostly_changes": ["O15–H32", "O14–H32"], "free_energy_at_25_C_kJ_per_mol": {"ωB97M-V": -53.8, "PBE0-D3(BJ)": -52.4, "r²SCAN-D4": -64.0, "LC-ωPBE-D3(BJ)": -63.2, "ωB97M-V in C-PCM": -51.6}, "energy_without_thermal_terms_by_ωB97M-V_kJ_per_mol": -131.7, "centre": "Si2", "centre's_charge": 1.78, "centre's_neighbours": [{"atoms": "Si2–N5", "group": "NH(Si), which leaves", "length_ang": 1.836, "bond_order": 0.59, "charge": -1.14, "hydrogen_bonds_accepted": 1}, {"atoms": "Si2–N1", "group": "NH₃", "length_ang": 1.962, "bond_order": 0.44, "charge": -0.76, "hydrogen_bonds_accepted": 0, "angle_from_the_leaving_atom": 91}, {"atoms": "Si2–N3", "group": "NH₃", "length_ang": 1.985, "bond_order": 0.44, "charge": -0.75, "hydrogen_bonds_accepted": 0, "angle_from_the_leaving_atom": 88}, {"atoms": "Si2–F4", "group": "F", "length_ang": 1.709, "bond_order": 0.5, "charge": -0.65, "hydrogen_bonds_accepted": 0, "angle_from_the_leaving_atom": 172}, {"atoms": "Si2–O12", "group": "O(S)", "length_ang": 1.805, "bond_order": 0.49, "charge": -0.95, "hydrogen_bonds_accepted": 0, "angle_from_the_leaving_atom": 89}, {"atoms": "Si2–O13", "group": "OH", "length_ang": 1.716, "bond_order": 0.63, "charge": -0.93, "hydrogen_bonds_accepted": 0, "angle_from_the_leaving_atom": 95}], "other_changing_bonds": [{"atoms": "N5–H31", "length_ang": 1.595, "bond_order": 0.21}, {"atoms": "O14–H31", "length_ang": 1.053, "bond_order": 0.63}, {"atoms": "O14–H32", "length_ang": 1.196, "bond_order": 0.43}, {"atoms": "O15–H32", "length_ang": 1.222, "bond_order": 0.41}]}, {"point": "intermediate 5", "what": "an adduct", "molecules": "Si₂H₁₂N₃SO₅F + 3 H₂O", "free_energy_at_25_C_kJ_per_mol": {"ωB97M-V": -116.2, "PBE0-D3(BJ)": -107.4, "r²SCAN-D4": -113.7, "LC-ωPBE-D3(BJ)": -120.6, "ωB97M-V in C-PCM": -122.6}, "energy_without_thermal_terms_by_ωB97M-V_kJ_per_mol": -207.0, "centre": "Si2", "centre's_charge": 1.8, "centre's_neighbours": [{"atoms": "Si2–N5", "group": "NH₂(Si), which leaves", "length_ang": 1.936, "bond_order": 0.48, "charge": -0.94, "hydrogen_bonds_accepted": 0}, {"atoms": "Si2–N1", "group": "NH₃", "length_ang": 1.945, "bond_order": 0.47, "charge": -0.76, "hydrogen_bonds_accepted": 0, "angle_from_the_leaving_atom": 176}, {"atoms": "Si2–N3", "group": "NH₃", "length_ang": 1.954, "bond_order": 0.47, "charge": -0.76, "hydrogen_bonds_accepted": 0, "angle_from_the_leaving_atom": 88}, {"atoms": "Si2–F4", "group": "F", "length_ang": 1.688, "bond_order": 0.5, "charge": -0.63, "hydrogen_bonds_accepted": 0, "angle_from_the_leaving_atom": 91}, {"atoms": "Si2–O7", "group": "OH", "length_ang": 1.697, "bond_order": 0.66, "charge": -0.95, "hydrogen_bonds_accepted": 0, "angle_from_the_leaving_atom": 93}, {"atoms": "Si2–O11", "group": "O(S)", "length_ang": 1.793, "bond_order": 0.51, "charge": -0.96, "hydrogen_bonds_accepted": 0, "angle_from_the_leaving_atom": 89}]}, {"point": "saddle 6", "what": "Between the two ends of its descents, Si2–O11 breaks.", "unstable_mode_per_cm": "116i", "that_mode_mostly_changes": ["Si2–O11"], "free_energy_at_25_C_kJ_per_mol": {"ωB97M-V": -42.3, "PBE0-D3(BJ)": -41.1, "r²SCAN-D4": -43.9, "LC-ωPBE-D3(BJ)": -49.6, "ωB97M-V in C-PCM": -42.3}, "energy_without_thermal_terms_by_ωB97M-V_kJ_per_mol": -123.8, "centre": "Si2", "centre's_charge": 1.86, "centre's_neighbours": [{"atoms": "Si2–N5", "group": "NH₂(Si), which leaves", "length_ang": 1.852, "bond_order": 0.58, "charge": -0.96, "hydrogen_bonds_accepted": 0}, {"atoms": "Si2–N1", "group": "NH₃", "length_ang": 1.865, "bond_order": 0.56, "charge": -0.78, "hydrogen_bonds_accepted": 0, "angle_from_the_leaving_atom": 136}, {"atoms": "Si2–N3", "group": "NH₃", "length_ang": 1.901, "bond_order": 0.51, "charge": -0.79, "hydrogen_bonds_accepted": 0, "angle_from_the_leaving_atom": 88}, {"atoms": "Si2–F4", "group": "F", "length_ang": 1.675, "bond_order": 0.54, "charge": -0.6, "hydrogen_bonds_accepted": 0, "angle_from_the_leaving_atom": 89}, {"atoms": "Si2–O7", "group": "OH", "length_ang": 1.639, "bond_order": 0.78, "charge": -0.9, "hydrogen_bonds_accepted": 0, "angle_from_the_leaving_atom": 112}, {"atoms": "Si2–O11", "group": "O(S)", "length_ang": 3.013, "bond_order": 0.05, "charge": -1.07, "hydrogen_bonds_accepted": 0, "angle_from_the_leaving_atom": 73}]}, {"point": "intermediate 6", "what": "an adduct", "molecules": "Si₂H₁₂N₃OF²⁺ + SO₄²⁻ + 3 H₂O", "free_energy_at_25_C_kJ_per_mol": {"ωB97M-V": -52.7, "PBE0-D3(BJ)": -57.5, "r²SCAN-D4": -59.6, "LC-ωPBE-D3(BJ)": -61.7, "ωB97M-V in C-PCM": -49.0}, "energy_without_thermal_terms_by_ωB97M-V_kJ_per_mol": -134.3, "centre": "Si2", "centre's_charge": 1.87, "centre's_neighbours": [{"atoms": "Si2–N5", "group": "NH₂(Si), which leaves", "length_ang": 1.914, "bond_order": 0.51, "charge": -0.95, "hydrogen_bonds_accepted": 0}, {"atoms": "Si2–N1", "group": "NH₃", "length_ang": 1.823, "bond_order": 0.59, "charge": -0.82, "hydrogen_bonds_accepted": 0, "angle_from_the_leaving_atom": 91}, {"atoms": "Si2–N3", "group": "NH₃", "length_ang": 1.933, "bond_order": 0.48, "charge": -0.77, "hydrogen_bonds_accepted": 0, "angle_from_the_leaving_atom": 173}, {"atoms": "Si2–F4", "group": "F", "length_ang": 1.635, "bond_order": 0.6, "charge": -0.58, "hydrogen_bonds_accepted": 0, "angle_from_the_leaving_atom": 87}, {"atoms": "Si2–O7", "group": "OH", "length_ang": 1.618, "bond_order": 0.83, "charge": -0.92, "hydrogen_bonds_accepted": 0, "angle_from_the_leaving_atom": 96}]}, {"point": "saddle 7", "what": "Between the two ends of its descents, Si2–O13 forms.", "unstable_mode_per_cm": "87i", "that_mode_mostly_changes": ["Si2–O13"], "free_energy_at_25_C_kJ_per_mol": {"ωB97M-V": -39.8, "PBE0-D3(BJ)": -38.3, "r²SCAN-D4": -43.4, "LC-ωPBE-D3(BJ)": -46.6, "ωB97M-V in C-PCM": -30.4}, "energy_without_thermal_terms_by_ωB97M-V_kJ_per_mol": -123.7, "centre": "Si2", "centre's_charge": 1.86, "centre's_neighbours": [{"atoms": "Si2–N5", "group": "NH₂(Si), which leaves", "length_ang": 1.895, "bond_order": 0.53, "charge": -0.95, "hydrogen_bonds_accepted": 0}, {"atoms": "Si2–N1", "group": "NH₃", "length_ang": 1.925, "bond_order": 0.49, "charge": -0.76, "hydrogen_bonds_accepted": 0, "angle_from_the_leaving_atom": 167}, {"atoms": "Si2–N3", "group": "NH₃", "length_ang": 1.861, "bond_order": 0.55, "charge": -0.79, "hydrogen_bonds_accepted": 0, "angle_from_the_leaving_atom": 91}, {"atoms": "Si2–F4", "group": "F", "length_ang": 1.643, "bond_order": 0.59, "charge": -0.58, "hydrogen_bonds_accepted": 0, "angle_from_the_leaving_atom": 87}, {"atoms": "Si2–O7", "group": "OH", "length_ang": 1.619, "bond_order": 0.81, "charge": -0.93, "hydrogen_bonds_accepted": 0, "angle_from_the_leaving_atom": 100}, {"atoms": "Si2–O13", "group": "OH₂", "length_ang": 3.03, "bond_order": 0.05, "charge": -0.81, "hydrogen_bonds_accepted": 0, "angle_from_the_leaving_atom": 82}]}, {"point": "intermediate 7", "what": "an adduct", "molecules": "Si₂H₁₄N₃O₂F²⁺ + SO₄²⁻ + 2 H₂O", "free_energy_at_25_C_kJ_per_mol": {"ωB97M-V": -91.4, "PBE0-D3(BJ)": -91.2, "r²SCAN-D4": -96.7, "LC-ωPBE-D3(BJ)": -103.3, "ωB97M-V in C-PCM": -87.5}, "energy_without_thermal_terms_by_ωB97M-V_kJ_per_mol": -180.8, "centre": "Si2", "centre's_charge": 1.82, "centre's_neighbours": [{"atoms": "Si2–N5", "group": "NH₂(Si), which leaves", "length_ang": 1.938, "bond_order": 0.48, "charge": -0.95, "hydrogen_bonds_accepted": 0}, {"atoms": "Si2–N1", "group": "NH₃", "length_ang": 1.939, "bond_order": 0.47, "charge": -0.76, "hydrogen_bonds_accepted": 0, "angle_from_the_leaving_atom": 90}, {"atoms": "Si2–N3", "group": "NH₃", "length_ang": 1.928, "bond_order": 0.49, "charge": -0.77, "hydrogen_bonds_accepted": 0, "angle_from_the_leaving_atom": 89}, {"atoms": "Si2–F4", "group": "F", "length_ang": 1.681, "bond_order": 0.53, "charge": -0.63, "hydrogen_bonds_accepted": 0, "angle_from_the_leaving_atom": 177}, {"atoms": "Si2–O7", "group": "OH₂", "length_ang": 1.822, "bond_order": 0.48, "charge": -0.73, "hydrogen_bonds_accepted": 0, "angle_from_the_leaving_atom": 88}, {"atoms": "Si2–O13", "group": "OH", "length_ang": 1.703, "bond_order": 0.63, "charge": -0.92, "hydrogen_bonds_accepted": 0, "angle_from_the_leaving_atom": 88}]}, {"point": "saddle 8", "what": "Between the two ends of its descents, H31 moves from O7 to O12.", "unstable_mode_per_cm": "675i", "that_mode_mostly_changes": ["O12–H31", "O7–H31"], "free_energy_at_25_C_kJ_per_mol": {"ωB97M-V": -102.2, "PBE0-D3(BJ)": -98.6, "r²SCAN-D4": -107.6, "LC-ωPBE-D3(BJ)": -111.6, "ωB97M-V in C-PCM": -102.3}, "energy_without_thermal_terms_by_ωB97M-V_kJ_per_mol": -183.1, "note": "By ωB97M-V, with the thermal terms, it lies under a neighbouring minimum, and so is no barrier from that side.", "centre": "Si2", "centre's_charge": 1.81, "centre's_neighbours": [{"atoms": "Si2–N5", "group": "NH₂(Si), which leaves", "length_ang": 1.964, "bond_order": 0.47, "charge": -0.94, "hydrogen_bonds_accepted": 0}, {"atoms": "Si2–N1", "group": "NH₃", "length_ang": 1.938, "bond_order": 0.47, "charge": -0.76, "hydrogen_bonds_accepted": 0, "angle_from_the_leaving_atom": 87}, {"atoms": "Si2–N3", "group": "NH₃", "length_ang": 1.947, "bond_order": 0.47, "charge": -0.76, "hydrogen_bonds_accepted": 0, "angle_from_the_leaving_atom": 87}, {"atoms": "Si2–F4", "group": "F", "length_ang": 1.7, "bond_order": 0.5, "charge": -0.62, "hydrogen_bonds_accepted": 0, "angle_from_the_leaving_atom": 87}, {"atoms": "Si2–O7", "group": "OH₂", "length_ang": 1.764, "bond_order": 0.53, "charge": -0.8, "hydrogen_bonds_accepted": 0, "angle_from_the_leaving_atom": 89}, {"atoms": "Si2–O13", "group": "OH", "length_ang": 1.707, "bond_order": 0.65, "charge": -0.94, "hydrogen_bonds_accepted": 0, "angle_from_the_leaving_atom": 179}], "other_changing_bonds": [{"atoms": "O7–H31", "length_ang": 1.202, "bond_order": 0.41}, {"atoms": "O12–H31", "length_ang": 1.209, "bond_order": 0.42}]}, {"point": "intermediate 8", "what": "an adduct", "molecules": "Si₂H₁₃N₃O₂F⁺ + HSO₄⁻ + 2 H₂O", "free_energy_at_25_C_kJ_per_mol": {"ωB97M-V": -105.1, "PBE0-D3(BJ)": -98.9, "r²SCAN-D4": -104.8, "LC-ωPBE-D3(BJ)": -110.7, "ωB97M-V in C-PCM": -112.5}, "energy_without_thermal_terms_by_ωB97M-V_kJ_per_mol": -190.9, "centre": "Si2", "centre's_charge": 1.81, "centre's_neighbours": [{"atoms": "Si2–N5", "group": "NH₂(Si), which leaves", "length_ang": 1.955, "bond_order": 0.46, "charge": -0.93, "hydrogen_bonds_accepted": 0}, {"atoms": "Si2–N1", "group": "NH₃", "length_ang": 1.953, "bond_order": 0.46, "charge": -0.76, "hydrogen_bonds_accepted": 0, "angle_from_the_leaving_atom": 175}, {"atoms": "Si2–N3", "group": "NH₃", "length_ang": 1.943, "bond_order": 0.48, "charge": -0.76, "hydrogen_bonds_accepted": 0, "angle_from_the_leaving_atom": 87}, {"atoms": "Si2–F4", "group": "F", "length_ang": 1.704, "bond_order": 0.5, "charge": -0.64, "hydrogen_bonds_accepted": 0, "angle_from_the_leaving_atom": 88}, {"atoms": "Si2–O7", "group": "OH", "length_ang": 1.719, "bond_order": 0.62, "charge": -0.92, "hydrogen_bonds_accepted": 0, "angle_from_the_leaving_atom": 92}, {"atoms": "Si2–O13", "group": "OH", "length_ang": 1.74, "bond_order": 0.57, "charge": -0.88, "hydrogen_bonds_accepted": 1, "angle_from_the_leaving_atom": 92}]}, {"point": "saddle 9", "what": "Between the two ends of its descents, Si2–N5 breaks.", "unstable_mode_per_cm": "54i", "that_mode_mostly_changes": ["Si2–N5"], "free_energy_at_25_C_kJ_per_mol": {"ωB97M-V": -85.6, "PBE0-D3(BJ)": -78.4, "r²SCAN-D4": -89.5, "LC-ωPBE-D3(BJ)": -85.0, "ωB97M-V in C-PCM": -92.4}, "energy_without_thermal_terms_by_ωB97M-V_kJ_per_mol": -160.8, "centre": "Si2", "centre's_charge": 1.9, "centre's_neighbours": [{"atoms": "Si2–N5", "group": "NH₂(Si), which leaves", "length_ang": 3.101, "bond_order": 0.05, "charge": -1.03, "hydrogen_bonds_accepted": 0}, {"atoms": "Si2–N1", "group": "NH₃", "length_ang": 1.914, "bond_order": 0.48, "charge": -0.76, "hydrogen_bonds_accepted": 0, "angle_from_the_leaving_atom": 75}, {"atoms": "Si2–N3", "group": "NH₃", "length_ang": 1.924, "bond_order": 0.48, "charge": -0.77, "hydrogen_bonds_accepted": 0, "angle_from_the_leaving_atom": 87}, {"atoms": "Si2–F4", "group": "F", "length_ang": 1.65, "bond_order": 0.56, "charge": -0.6, "hydrogen_bonds_accepted": 0, "angle_from_the_leaving_atom": 69}, {"atoms": "Si2–O7", "group": "OH", "length_ang": 1.665, "bond_order": 0.71, "charge": -0.9, "hydrogen_bonds_accepted": 1, "angle_from_the_leaving_atom": 78}, {"atoms": "Si2–O13", "group": "OH", "length_ang": 1.654, "bond_order": 0.72, "charge": -0.92, "hydrogen_bonds_accepted": 0, "angle_from_the_leaving_atom": 169}]}, {"point": "the products' complex", "molecules": "SiH₈N₂O₂F⁺ + SO₄²⁻ + SiH₆N⁺ + 2 H₂O", "free_energy_at_25_C_kJ_per_mol": {"ωB97M-V": -126.3, "PBE0-D3(BJ)": -120.7, "r²SCAN-D4": -130.6, "LC-ωPBE-D3(BJ)": -128.8, "ωB97M-V in C-PCM": -131.0}, "energy_without_thermal_terms_by_ωB97M-V_kJ_per_mol": -207.3, "centre": "Si2", "centre's_charge": 1.91, "centre's_neighbours": [{"atoms": "Si2–N5", "group": "NH₃(Si), which leaves", "length_ang": 7.377, "bond_order": 0, "charge": -0.79, "hydrogen_bonds_accepted": 0}, {"atoms": "Si2–N1", "group": "NH₃", "length_ang": 1.906, "bond_order": 0.49, "charge": -0.78, "hydrogen_bonds_accepted": 0}, {"atoms": "Si2–N3", "group": "NH₃", "length_ang": 1.953, "bond_order": 0.45, "charge": -0.77, "hydrogen_bonds_accepted": 0}, {"atoms": "Si2–F4", "group": "F", "length_ang": 1.641, "bond_order": 0.57, "charge": -0.61, "hydrogen_bonds_accepted": 0}, {"atoms": "Si2–O7", "group": "OH", "length_ang": 1.655, "bond_order": 0.73, "charge": -0.92, "hydrogen_bonds_accepted": 0}, {"atoms": "Si2–O14", "group": "OH", "length_ang": 1.633, "bond_order": 0.78, "charge": -0.94, "hydrogen_bonds_accepted": 0}]}], "another_path": {"mechanism": "associative: the centre takes a new group, and the bond breaks afterwards", "points": ["the reactants' complex", "saddle 1", "intermediate 1", "saddle 2", "intermediate 2", "saddle 3", "intermediate 3", "saddle 4", "intermediate 4", "saddle 5", "intermediate 5", "saddle 6", "intermediate 6", {"point": "saddle 10", "what": "Between the two ends of its descents, Si2–O13 forms and H29 moves from O13 to O12.", "unstable_mode_per_cm": "80i", "that_mode_mostly_changes": ["Si2–O13"], "free_energy_at_25_C_kJ_per_mol": {"ωB97M-V": -39.1, "PBE0-D3(BJ)": -35.1, "r²SCAN-D4": -40.4, "LC-ωPBE-D3(BJ)": -44.2, "ωB97M-V in C-PCM": -35.8}, "energy_without_thermal_terms_by_ωB97M-V_kJ_per_mol": -114.7, "centre": "Si2", "centre's_charge": 1.86, "centre's_neighbours": [{"atoms": "Si2–N5", "group": "NH₂(Si), which leaves", "length_ang": 1.892, "bond_order": 0.53, "charge": -0.95, "hydrogen_bonds_accepted": 0}, {"atoms": "Si2–N1", "group": "NH₃", "length_ang": 1.911, "bond_order": 0.51, "charge": -0.76, "hydrogen_bonds_accepted": 0, "angle_from_the_leaving_atom": 165}, {"atoms": "Si2–N3", "group": "NH₃", "length_ang": 1.867, "bond_order": 0.55, "charge": -0.79, "hydrogen_bonds_accepted": 0, "angle_from_the_leaving_atom": 88}, {"atoms": "Si2–F4", "group": "F", "length_ang": 1.645, "bond_order": 0.58, "charge": -0.58, "hydrogen_bonds_accepted": 0, "angle_from_the_leaving_atom": 87}, {"atoms": "Si2–O7", "group": "OH", "length_ang": 1.623, "bond_order": 0.8, "charge": -0.93, "hydrogen_bonds_accepted": 0, "angle_from_the_leaving_atom": 96}, {"atoms": "Si2–O13", "group": "OH₂", "length_ang": 2.962, "bond_order": 0.06, "charge": -0.81, "hydrogen_bonds_accepted": 0, "angle_from_the_leaving_atom": 95}], "other_imaginary_modes_counted_as_real_per_cm": ["14i"]}, "intermediate 8", "saddle 9", "the products' complex"]}, "net_reaction": {"about": "That bond's reaction with the neutral reagent, between separate molecules in the continuum with no explicit water, each at 1 mol/L but for water, which is pure. Against eight measured equilibria, ωB97M-V's net reactions are 28 kJ/mol (109%) too favourable for the four in which HF replaces a borate's OH, and 6 (47%) off on average for the rest.", "smiles": "N[Si](N)(F)N[SiH3] + O >> N[SiH3] + N[Si](N)(O)F", "free_energy_at_25_C_kJ_per_mol": {"ωB97M-V": -39.7, "PBE0-D3(BJ)": -36.4, "r²SCAN-D4": -41.8, "LC-ωPBE-D3(BJ)": -35.8, "CCSD(T)": -38.2, "ωB97M-V in C-PCM": -43.9}, "energy_without_thermal_terms_by_ωB97M-V_kJ_per_mol": -24.5}, "other_saddles_or_held_points": {"about": "These are the structures' own B3LYP-D4 energies, with no thermal terms, above the reactants' complex. None is on the paths above.", "list": [{"between": ["intermediate 6", "an adduct"], "is_a_saddle": true, "energy_kJ_per_mol": -39.5, "changing_bonds_ang": ["N–H 1.29", "O–H 1.22"]}, {"between": ["intermediate 5", "intermediate 3"], "is_a_saddle": true, "energy_kJ_per_mol": -25.0, "changing_bonds_ang": ["N–H 1.60", "O–H 1.49", "O–H 1.05", "O–H 1.22", "O–H 1.04", "O–H 1.20"]}, {"between": ["an adduct", "an adduct"], "is_a_saddle": true, "energy_kJ_per_mol": -16.9, "changing_bonds_ang": ["Si–O 2.91"]}, {"between": ["an adduct", "an adduct"], "is_a_saddle": true, "energy_kJ_per_mol": -14.4, "changing_bonds_ang": ["O–H 1.20", "O–H 1.21"]}, {"between": ["an adduct", "an adduct"], "is_a_saddle": true, "energy_kJ_per_mol": -14.2, "changing_bonds_ang": ["N–H 1.52", "O–H 1.24", "O–H 1.18", "O–H 1.07"]}, {"between": ["the reactants' complex", "intermediate 2"], "is_a_saddle": false, "energy_kJ_per_mol": 11.0, "changing_bonds_ang": ["Si–O 3.37"]}, {"between": ["the reactants' complex", "an adduct"], "is_a_saddle": true, "energy_kJ_per_mol": 16.0, "changing_bonds_ang": ["Si–O 2.76"]}]}, "starts_in_the_search": 8853, "series": ["Si–NHSiH₃, with NH₂ or F on the centre, in which what changes is the number of F groups on the centre", "Si(NH₂)₂F–NHSiH₃ with each etchant"], "structures_ang": {"the separate cluster": ["N 1.978 -0.869 -0.623", "Si 0.960 0.347 0.002", "N 0.680 -0.005 1.632", "F 1.819 1.703 -0.305", "N -0.572 0.676 -0.695", "Si -2.114 -0.007 -0.296", "H 1.685 -1.843 -0.571", "H 2.507 -0.700 -1.476", "H 1.382 -0.459 2.212", "H -0.009 0.494 2.191", "H -0.570 1.290 -1.511", "H -3.070 0.368 -1.366", "H -2.635 0.493 1.004", "H -2.042 -1.488 -0.196"], "the reactants' complex": ["N -0.907 -1.995 0.998", "Si -2.165 -0.967 0.194", "N -2.625 0.169 1.354", "F -3.273 -2.075 -0.169", "N -1.571 -0.316 -1.230", "Si -1.709 -0.816 -2.898", "O 0.333 -3.316 -1.116", "O 1.105 1.082 -0.980", "S 2.038 0.011 -0.284", "O 2.058 -1.105 -1.220", "O 1.404 -0.332 1.000", "O 3.345 0.637 -0.093", "O -0.205 1.511 2.426", "O 3.488 3.185 1.120", "O 0.807 3.153 0.465", "H -1.215 -2.478 1.852", "H -0.539 -2.710 0.321", "H -2.922 -0.150 2.278", "H -3.201 0.959 1.055", "H -0.878 0.431 -1.096", "H -2.431 0.208 -3.693", "H -2.459 -2.090 -2.941", "H -0.359 -0.992 -3.482", "H 0.992 -2.592 -1.199", "H 0.855 -4.119 -0.966", "H 0.992 1.948 -0.407", "H -0.070 -1.420 1.232", "H -1.056 1.158 2.088", "H 0.446 0.860 2.093", "H 3.568 2.303 0.696", "H 4.053 3.770 0.593", "H 1.729 3.350 0.759", "H 0.370 2.737 1.250"], "saddle 1": ["N -1.484 -2.949 -0.515", "Si -2.057 -1.259 -0.943", "N -1.445 -0.724 -2.409", "F -3.605 -1.582 -1.295", "N -2.102 -0.356 0.482", "Si -3.365 0.604 1.197", "O 0.114 2.216 1.503", "O 0.628 -0.861 -0.490", "S 1.215 -1.305 0.831", "O 2.684 -1.182 0.792", "O 0.806 -2.713 1.038", "O 0.640 -0.441 1.895", "O 3.943 1.235 0.941", "O 3.068 2.404 -1.305", "O 0.661 1.673 -0.949", "H -2.196 -3.466 0.017", "H -1.276 -3.510 -1.351", "H -0.472 -0.480 -2.559", "H -1.965 -0.867 -3.272", "H -1.208 -0.254 0.974", "H -3.054 0.742 2.639", "H -4.674 -0.066 1.017", "H -3.458 1.962 0.601", "H 0.757 2.798 1.938", "H 0.352 1.298 1.783", "H 0.679 0.656 -0.820", "H -0.612 -2.949 0.077", "H 4.889 1.048 1.026", "H 3.502 0.350 0.921", "H 3.501 1.979 -0.514", "H 3.478 1.995 -2.083", "H 1.633 1.974 -1.148", "H 0.425 2.031 -0.019"], "intermediate 1": ["N 0.152 0.034 -2.371", "Si -0.327 -0.850 -0.669", "N 1.267 -1.573 -0.625", "F -0.714 -1.582 0.841", "N -1.790 -1.424 -1.351", "Si -3.052 -2.282 -0.523", "O 2.794 0.187 0.649", "O -0.073 3.070 0.120", "S -1.084 2.015 0.019", "O -1.799 2.020 -1.251", "O -0.247 0.685 0.077", "O -1.969 1.977 1.183", "O 2.488 2.410 -0.613", "O -0.908 0.100 3.031", "O 1.743 0.702 2.929", "H 0.214 -0.608 -3.168", "H -0.547 0.748 -2.607", "H 1.339 -2.418 -0.056", "H 1.749 -1.739 -1.509", "H -1.999 -1.201 -2.323", "H -3.612 -1.520 0.620", "H -2.616 -3.609 -0.020", "H -4.136 -2.496 -1.516", "H 2.701 1.063 0.122", "H 2.208 -0.524 0.154", "H 0.774 0.483 3.000", "H 1.052 0.522 -2.314", "H 1.563 2.690 -0.406", "H 2.516 2.303 -1.577", "H -0.894 -0.622 2.372", "H -1.334 0.833 2.537", "H 2.169 0.251 3.674", "H 2.370 0.355 1.572"], "saddle 2": ["N 0.526 -1.137 1.226", "Si -1.106 -0.583 0.499", "N -1.577 1.020 1.036", "F -1.833 -1.274 1.894", "N -1.946 -1.677 -0.517", "Si -3.118 -2.863 -0.049", "O 1.883 2.468 0.479", "O 0.505 0.619 -3.114", "S -0.360 1.068 -2.015", "O -1.778 1.022 -2.354", "O -0.098 0.066 -0.859", "O 0.044 2.393 -1.510", "O 2.993 -0.370 -2.496", "O 0.368 2.150 2.359", "O 2.958 0.033 0.173", "H 1.375 -0.705 0.808", "H 0.558 -0.966 2.238", "H -2.400 1.031 1.640", "H -1.698 1.731 0.314", "H -1.770 -1.603 -1.517", "H -4.298 -2.278 0.638", "H -2.556 -3.915 0.837", "H -3.587 -3.515 -1.299", "H 1.260 2.490 -0.294", "H 2.369 1.602 0.384", "H 3.817 -0.182 0.564", "H 0.630 -2.153 1.118", "H 2.099 -0.040 -2.754", "H 2.995 -1.308 -2.739", "H -0.461 1.690 1.879", "H 0.070 3.005 2.712", "H 3.037 -0.156 -0.801", "H 1.098 2.336 1.521"], "intermediate 2": ["N 0.121 -1.019 -1.539", "Si -1.106 -0.812 -0.184", "N -0.625 -1.799 1.308", "F -1.940 -2.170 -0.761", "N -2.484 0.176 -0.253", "Si -4.093 -0.265 -0.743", "O 0.874 1.446 -2.684", "O -0.003 0.470 0.384", "S -0.062 1.459 1.592", "O -0.403 0.666 2.774", "O 1.304 2.006 1.661", "O -1.054 2.479 1.275", "O 2.040 -2.066 0.336", "O 3.309 0.071 1.464", "O 2.322 2.838 -0.807", "H 0.397 -0.103 -1.973", "H 0.988 -1.428 -1.134", "H -0.608 -1.201 2.152", "H 0.353 -2.134 1.172", "H -2.361 1.148 0.032", "H -4.669 -1.335 0.109", "H -4.926 0.955 -0.603", "H -4.150 -0.720 -2.155", "H 0.089 1.986 -2.864", "H 2.548 -1.326 0.760", "H 1.386 1.959 -2.011", "H -0.199 -1.647 -2.283", "H -1.222 -2.613 1.485", "H 2.649 -2.817 0.287", "H 3.650 -0.110 2.353", "H 2.628 0.769 1.591", "H 3.251 2.562 -0.824", "H 1.997 2.575 0.083"], "saddle 3": ["N 0.152 -0.539 -1.754", "Si -0.801 -0.765 -0.159", "N -0.695 -1.548 1.550", "F -1.204 -2.295 -0.710", "N -2.318 -0.007 -0.319", "Si -3.821 -0.717 -0.808", "O 0.177 2.425 -2.103", "O 0.217 0.522 0.437", "S -0.025 1.705 1.448", "O -0.789 1.161 2.569", "O 1.327 2.122 1.817", "O -0.756 2.723 0.695", "O 1.853 -1.830 0.153", "O 3.149 -0.027 1.795", "O 2.752 1.710 -1.203", "H 0.171 0.463 -2.020", "H 1.123 -0.853 -1.624", "H -0.787 -0.831 2.285", "H 0.223 -1.997 1.661", "H -2.348 0.998 -0.142", "H -4.198 -1.854 0.070", "H -4.859 0.337 -0.712", "H -3.782 -1.226 -2.204", "H -0.237 2.637 -1.244", "H 2.366 -1.235 0.753", "H 1.128 2.319 -1.881", "H -0.245 -1.077 -2.531", "H -1.411 -2.266 1.703", "H 2.311 -2.683 0.168", "H 3.275 -0.348 2.701", "H 2.543 0.741 1.880", "H 3.126 1.046 -1.802", "H 2.381 1.190 -0.471"], "intermediate 3": ["N 2.483 0.687 -0.809", "Si 0.858 -0.153 -1.516", "N 1.843 -1.816 -1.614", "F 1.426 0.270 -3.043", "N -0.666 -0.791 -2.121", "Si -1.946 -1.516 -1.234", "O 0.071 2.558 1.020", "O 1.504 0.400 2.028", "S 0.989 -0.881 1.515", "O 2.066 -1.839 1.266", "O -0.080 -1.428 2.346", "O 0.322 -0.564 0.146", "O 0.170 1.591 -1.300", "O -2.515 2.239 1.713", "O -2.527 -0.249 2.828", "H 2.683 1.539 -1.342", "H 3.325 0.108 -0.881", "H 2.668 -1.769 -2.220", "H 2.150 -2.140 -0.685", "H -2.614 -0.219 3.792", "H -2.989 -1.917 -2.218", "H -2.591 -0.604 -0.252", "H -1.548 -2.742 -0.491", "H -0.875 2.479 1.318", "H 0.565 1.882 1.536", "H 2.413 0.965 0.179", "H -0.784 -0.762 -3.131", "H -0.720 1.646 -1.688", "H 0.111 2.012 -0.338", "H -2.550 1.350 2.150", "H -2.832 2.864 2.382", "H -1.644 -0.654 2.664", "H 1.236 -2.545 -2.001"], "saddle 4": ["N 2.490 0.689 -0.805", "Si 0.836 -0.109 -1.521", "N 1.825 -1.794 -1.605", "F 1.434 0.267 -3.056", "N -0.674 -0.792 -2.132", "Si -1.953 -1.515 -1.248", "O 0.040 2.482 0.951", "O 1.425 0.445 2.040", "S 0.969 -0.862 1.521", "O 2.092 -1.771 1.295", "O -0.081 -1.449 2.351", "O 0.307 -0.575 0.152", "O 0.187 1.567 -1.283", "O -2.449 2.212 1.686", "O -2.508 -0.241 2.837", "H 2.701 1.536 -1.342", "H 3.323 0.098 -0.871", "H 2.633 -1.762 -2.235", "H 2.158 -2.103 -0.681", "H -2.594 -0.199 3.801", "H -2.999 -1.916 -2.232", "H -2.602 -0.609 -0.263", "H -1.561 -2.745 -0.506", "H -0.924 2.417 1.258", "H 0.545 1.820 1.493", "H 2.422 0.978 0.179", "H -0.790 -0.766 -3.143", "H -0.686 1.644 -1.699", "H 0.090 2.054 -0.151", "H -2.500 1.329 2.140", "H -2.729 2.861 2.350", "H -1.633 -0.665 2.677", "H 1.204 -2.526 -1.961"], "intermediate 4": ["N 2.495 0.693 -0.819", "Si 0.835 -0.097 -1.543", "N 1.829 -1.794 -1.595", "F 1.458 0.230 -3.085", "N -0.666 -0.817 -2.151", "Si -1.950 -1.522 -1.264", "O 0.023 2.466 0.981", "O 1.380 0.474 2.037", "S 0.948 -0.845 1.516", "O 2.092 -1.733 1.314", "O -0.098 -1.443 2.344", "O 0.299 -0.574 0.145", "O 0.202 1.550 -1.324", "O -2.411 2.217 1.702", "O -2.516 -0.226 2.831", "H 2.711 1.532 -1.365", "H 3.326 0.098 -0.870", "H 2.638 -1.768 -2.221", "H 2.157 -2.093 -0.666", "H -2.607 -0.190 3.795", "H -2.996 -1.931 -2.244", "H -2.600 -0.602 -0.292", "H -1.571 -2.745 -0.503", "H -0.962 2.396 1.286", "H 0.535 1.779 1.505", "H 2.417 0.996 0.159", "H -0.779 -0.800 -3.162", "H -0.672 1.619 -1.735", "H 0.073 2.114 -0.025", "H -2.481 1.331 2.154", "H -2.674 2.872 2.368", "H -1.644 -0.658 2.672", "H 1.208 -2.527 -1.946"], "saddle 5": ["N 2.286 -0.066 2.152", "Si 0.914 0.475 0.859", "N 1.668 -0.879 -0.381", "F 2.082 1.505 0.155", "N -0.233 -0.816 1.482", "Si -1.481 -0.356 2.612", "O 0.244 -0.094 -3.788", "O -2.016 1.924 -1.673", "S -0.638 2.158 -1.200", "O -0.549 3.292 -0.278", "O 0.297 2.277 -2.330", "O -0.283 0.869 -0.433", "O 0.366 1.683 1.948", "O -1.445 -2.010 -0.544", "O -2.011 -0.669 -2.473", "H 2.546 -1.057 2.134", "H 1.963 0.129 3.105", "H 1.132 -0.873 -1.253", "H 1.653 -1.844 -0.038", "H -2.173 0.267 -2.175", "H -2.296 -1.578 2.872", "H -0.999 0.116 3.935", "H -2.376 0.660 2.015", "H 1.021 -0.637 -3.585", "H 0.396 0.764 -3.324", "H 3.151 0.468 2.024", "H 0.236 -1.671 1.794", "H 0.059 2.474 1.474", "H -1.176 -0.596 -3.023", "H -2.243 -2.443 -0.199", "H -0.998 -1.485 0.252", "H -1.735 -1.325 -1.480", "H 2.637 -0.664 -0.635"], "intermediate 5": ["N 1.502 -0.503 2.616", "Si 0.806 0.406 1.044", "N -0.930 0.512 1.933", "F 1.193 1.875 1.780", "N 0.012 1.332 -0.459", "Si 0.315 3.097 -0.631", "O 2.321 0.306 0.286", "O 1.793 -2.110 -1.089", "S 0.793 -2.464 -0.065", "O 1.401 -3.087 1.108", "O 0.140 -1.131 0.404", "O -0.317 -3.239 -0.623", "O -1.866 -1.545 -2.213", "O -2.731 0.320 -0.386", "O 0.584 -0.239 -2.890", "H 1.561 -1.519 2.458", "H 2.457 -0.178 2.788", "H -1.079 -0.232 2.622", "H -1.053 1.400 2.430", "H -1.010 1.156 -0.497", "H -0.244 3.491 -1.945", "H 1.768 3.346 -0.605", "H -0.401 3.799 0.451", "H 0.348 0.850 -1.319", "H 2.414 -0.424 -0.351", "H -3.454 0.856 -0.742", "H -1.711 0.425 1.264", "H -2.468 -2.007 -2.816", "H -1.409 -2.248 -1.698", "H 0.988 -0.361 3.492", "H -2.530 -0.360 -1.075", "H 1.124 -0.906 -2.418", "H -0.319 -0.618 -2.854"], "saddle 6": ["N 1.440 -1.944 0.837", "Si 0.908 -0.209 1.266", "N -0.895 -0.724 0.953", "F 2.539 0.173 1.259", "N 0.564 1.352 0.330", "Si 1.844 2.640 0.232", "O 0.616 -0.027 2.869", "O -0.929 -1.488 -1.829", "S 0.144 -0.632 -2.426", "O -0.274 0.805 -2.256", "O 1.397 -0.810 -1.645", "O 0.335 -0.951 -3.844", "O -2.769 1.634 -1.573", "O -2.108 1.923 1.042", "O -0.502 -3.752 -0.326", "H 1.925 -1.896 -0.072", "H 2.105 -2.304 1.531", "H -1.547 0.043 1.183", "H -1.081 -1.001 -0.034", "H -0.319 1.765 0.719", "H 1.152 3.798 -0.372", "H 2.920 2.153 -0.645", "H 2.294 2.953 1.600", "H 0.271 1.149 -0.668", "H 1.357 0.252 3.428", "H -2.464 1.909 0.115", "H -1.164 -1.523 1.538", "H -1.902 1.265 -1.879", "H -3.410 0.921 -1.712", "H 0.701 -2.662 0.690", "H -2.492 2.697 1.479", "H -0.636 -3.050 -1.006", "H -0.022 -4.459 -0.781"], "intermediate 6": ["N 1.221 1.083 -0.716", "Si -0.586 1.314 -0.665", "N -0.448 2.877 -1.794", "F -1.137 2.338 0.485", "N -0.748 -0.084 0.633", "Si -2.313 -0.191 1.546", "O -1.485 0.601 -1.806", "O 1.732 -3.970 -1.211", "S 1.389 -2.740 -0.481", "O -0.091 -2.692 -0.218", "O 1.755 -1.537 -1.288", "O 2.097 -2.691 0.828", "O 2.396 1.709 1.738", "O -2.050 -1.972 -1.898", "O 1.400 -0.692 2.500", "H 1.704 1.602 -1.459", "H 1.464 0.063 -0.869", "H 0.128 3.628 -1.394", "H -0.069 2.670 -2.725", "H -0.001 -0.024 1.355", "H -2.191 0.689 2.723", "H -2.479 -1.604 1.943", "H -3.393 0.244 0.640", "H -0.559 -1.025 0.212", "H 1.233 -1.045 3.386", "H -1.945 -2.291 -2.807", "H -1.378 3.284 -1.952", "H 1.924 2.417 2.204", "H 2.089 0.870 2.161", "H 1.682 1.371 0.191", "H -1.297 -2.367 -1.387", "H -1.724 -0.375 -1.812", "H 1.681 -1.462 1.937"], "saddle 7": ["N -0.129 2.944 -1.380", "Si -0.523 1.284 -0.489", "N 1.233 0.782 -0.851", "F -1.271 2.226 0.629", "N -0.710 -0.157 0.727", "Si -2.282 -0.303 1.624", "O -1.474 0.765 -1.691", "O 1.698 -4.128 0.216", "S 1.277 -2.949 -0.557", "O -0.186 -2.682 -0.314", "O 1.508 -3.124 -2.002", "O 2.034 -1.737 -0.077", "O 1.485 2.208 1.584", "O -2.014 -1.793 -2.057", "O 1.755 -0.472 2.311", "H -0.991 3.485 -1.510", "H 0.280 2.829 -2.315", "H 1.500 -0.204 -0.579", "H 1.437 0.864 -1.855", "H 0.048 -0.121 1.439", "H -2.207 0.580 2.802", "H -2.394 -1.720 2.025", "H -3.368 0.079 0.704", "H -0.526 -1.081 0.258", "H 1.740 -1.026 3.104", "H -1.840 -2.051 -2.975", "H 1.897 1.394 -0.359", "H 0.916 2.706 2.190", "H 1.660 1.357 2.039", "H 0.510 3.550 -0.850", "H -1.303 -2.229 -1.519", "H -1.708 -0.203 -1.820", "H 1.950 -1.073 1.550"], "intermediate 7": ["N -0.050 -0.199 2.857", "Si -1.027 -0.139 1.183", "N -1.879 0.056 -0.536", "F -2.138 0.932 1.849", "N 0.303 -1.290 0.370", "Si -0.058 -3.059 0.197", "O 0.025 1.289 0.766", "O 1.501 -0.083 -4.359", "S 1.255 0.429 -3.000", "O 0.280 -0.459 -2.288", "O 0.691 1.809 -3.066", "O 2.532 0.450 -2.224", "O -1.912 -1.536 1.591", "O 2.522 1.032 0.357", "O -0.674 2.905 -1.071", "H -0.572 0.314 3.576", "H 0.057 -1.155 3.211", "H -2.368 0.952 -0.616", "H -2.585 -0.672 -0.675", "H 0.487 -0.937 -0.600", "H 1.096 -3.601 -0.557", "H -1.288 -3.209 -0.599", "H -0.119 -3.686 1.528", "H 2.560 0.843 -0.627", "H -0.292 1.984 0.078", "H 1.213 -1.189 0.839", "H -1.220 0.000 -1.336", "H -0.155 2.520 -1.836", "H 2.997 1.867 0.485", "H 0.887 0.219 2.835", "H 1.043 1.196 0.635", "H -2.787 -1.383 1.971", "H -0.324 3.799 -0.939"], "saddle 8": ["N -0.100 -0.151 2.537", "Si -1.078 0.009 0.871", "N -1.925 0.034 -0.882", "F -2.094 -1.270 1.345", "N 0.141 -1.348 0.143", "Si -0.331 -3.086 0.242", "O 0.055 1.262 0.366", "O 2.821 0.442 -3.213", "S 1.612 0.793 -2.477", "O 0.605 -0.295 -2.486", "O 1.009 2.056 -2.944", "O 2.025 0.999 -0.997", "O -2.131 1.202 1.488", "O 2.699 -0.541 1.289", "O -0.771 3.266 -1.175", "H -0.367 -0.979 3.078", "H 0.922 -0.187 2.414", "H -2.464 0.897 -0.998", "H -2.585 -0.738 -1.015", "H 0.342 -1.117 -0.851", "H -0.438 -3.468 1.661", "H 0.766 -3.842 -0.405", "H -1.585 -3.277 -0.509", "H 2.813 -0.062 0.445", "H -0.355 2.089 -0.010", "H 1.074 -1.238 0.585", "H -1.252 -0.002 -1.664", "H -0.155 2.943 -1.874", "H 3.423 -1.184 1.324", "H -0.297 0.661 3.129", "H 1.054 1.118 -0.286", "H -2.963 0.854 1.834", "H -0.471 4.164 -0.965"], "intermediate 8": ["N 1.345 -0.342 2.220", "Si 1.148 -0.615 0.296", "N 0.779 1.285 0.120", "F 2.800 -0.235 0.122", "N 1.025 -0.720 -1.652", "Si 1.282 -2.344 -2.392", "O 1.452 -2.300 0.443", "O -2.146 -0.048 2.334", "S -2.071 1.516 2.587", "O -0.640 1.848 2.649", "O -2.774 1.712 3.842", "O -2.731 2.162 1.446", "O -0.567 -0.850 0.471", "O -1.774 2.177 -1.127", "O -1.639 -0.113 -2.608", "H 1.129 -1.215 2.712", "H 0.728 0.380 2.620", "H 0.464 1.715 1.001", "H 1.609 1.801 -0.182", "H 0.084 -0.404 -1.972", "H 0.201 -3.241 -1.948", "H 2.632 -2.835 -2.065", "H 1.179 -2.135 -3.857", "H 1.688 -0.056 -2.070", "H 2.387 -2.534 0.514", "H -1.667 0.123 -3.547", "H 0.023 1.505 -0.546", "H -1.521 -0.338 1.574", "H -1.965 3.043 -1.515", "H 2.305 -0.091 2.476", "H -2.156 2.196 -0.219", "H -0.822 -1.781 0.397", "H -1.785 0.735 -2.125"], "saddle 9": ["N -0.389 -0.414 2.844", "Si -1.417 0.008 1.287", "N -2.024 0.067 -0.538", "F -1.801 -1.596 1.241", "N 0.983 -1.658 0.249", "Si 0.636 -3.351 0.319", "O -0.296 1.198 0.972", "O 1.562 0.082 -4.365", "S 1.162 0.518 -3.040", "O 0.204 -0.383 -2.390", "O 0.718 1.917 -2.994", "O 2.504 0.437 -2.196", "O -2.762 0.639 2.015", "O 2.331 1.213 0.269", "O -0.906 2.868 -1.020", "H 0.483 -0.879 2.569", "H -0.127 0.420 3.378", "H -2.341 1.006 -0.802", "H -2.804 -0.573 -0.710", "H 0.851 -1.219 -0.666", "H 0.381 -3.753 1.725", "H 1.735 -4.227 -0.184", "H -0.563 -3.610 -0.513", "H 2.584 2.144 0.361", "H -0.511 1.845 0.244", "H 1.871 -1.340 0.640", "H -1.272 -0.170 -1.210", "H -0.319 2.571 -1.756", "H 2.391 0.768 -1.235", "H -0.878 -1.050 3.483", "H 1.400 1.162 0.602", "H -2.736 1.575 2.261", "H -0.652 3.785 -0.839"], "the products' complex": ["N -0.578 -2.382 -0.324", "Si 0.986 -2.859 -1.303", "N 2.574 -3.490 -2.248", "F 1.158 -4.168 -0.330", "N -0.365 3.635 1.925", "Si -2.194 3.600 1.828", "O 0.034 -3.027 -2.646", "O 0.580 1.185 2.942", "S 0.105 0.315 1.837", "O 0.058 -1.102 2.249", "O -1.240 0.787 1.404", "O 1.043 0.451 0.668", "O 0.816 2.897 -0.528", "O 1.815 -1.501 -0.932", "O -1.717 0.191 -1.213", "H -1.054 -1.559 -0.739", "H -0.381 -2.136 0.662", "H 2.468 -4.431 -2.643", "H 3.382 -3.530 -1.617", "H 0.017 2.819 2.466", "H -2.688 2.807 2.965", "H -2.588 5.018 1.962", "H -2.565 3.076 0.506", "H 0.073 3.546 0.973", "H 0.426 -3.290 -3.491", "H -2.673 0.182 -1.365", "H 2.846 -2.872 -3.021", "H 0.925 1.972 -0.191", "H 1.454 -0.800 -0.322", "H -1.263 -3.143 -0.314", "H -0.002 4.494 2.357", "H 0.158 2.827 -1.237", "H -1.609 0.490 -0.276"], "saddle 10": ["N -0.338 1.949 -1.706", "Si -0.694 0.460 -0.562", "N 1.084 -0.072 -0.770", "F -1.610 1.506 0.318", "N -0.806 -0.729 0.905", "Si -2.392 -0.858 1.779", "O -1.578 -0.447 -1.578", "O 3.311 -0.026 3.728", "S 2.478 -0.397 2.573", "O 1.028 -0.248 2.904", "O 2.748 -1.801 2.157", "O 2.777 0.512 1.411", "O 0.995 2.458 0.828", "O -1.964 0.389 -4.087", "O 1.186 -2.783 0.146", "H -1.198 2.465 -1.928", "H 0.102 1.715 -2.604", "H 1.143 -1.112 -0.736", "H 1.510 0.217 -1.658", "H -0.089 -0.485 1.647", "H -2.433 0.238 2.764", "H -2.379 -2.176 2.446", "H -3.486 -0.771 0.795", "H -0.508 -1.668 0.593", "H 1.804 -2.524 0.877", "H -2.861 0.730 -4.233", "H 1.741 0.236 -0.013", "H 0.435 2.718 1.574", "H 1.702 1.891 1.217", "H 0.282 2.605 -1.213", "H -1.863 -0.323 -4.738", "H -1.740 -0.153 -2.514", "H 1.613 -3.516 -0.322"]}, "run_times": ["search by a learned potential (OrbMol-v2) plus a model of solvation (33 atoms): 986 s on 32 vCPUs (AMD EPYC).", "convergence of saddles, with the descents to their ends, by B3LYP-D4 in C-PCM water, in PySCF, 18 runs (33 atoms): 379 to 2,955 s each on 16 vCPUs (AMD EPYC, Intel Xeon).", "relaxation of the lowest candidates by B3LYP-D4 in C-PCM water, in PySCF, 11 runs (33 atoms): 321 to 828 s each on 16 vCPUs (AMD EPYC, Intel Xeon).", "vibrations by B3LYP-D4 in C-PCM water, in PySCF, 21 runs (33 atoms): 990 to 1,488 s each on 32 vCPUs (AMD EPYC, Intel Xeon).", "def2-TZVPD single points in PySCF, in four functionals in SMD water, and in ωB97M-V also in C-PCM and a vacuum, 25 runs (33 atoms): 814 to 1,325 s each on 8 vCPUs (AMD EPYC, Intel Xeon).", "search by a learned potential (OrbMol-v2) plus a model of solvation, 2 runs (14 to 19 atoms): 185 to 861 s each on 16 vCPUs (AMD EPYC).", "relaxation of the lowest candidates by B3LYP-D4 in C-PCM water, in PySCF, 4 runs (3 to 14 atoms): 17 to 169 s each on 4 vCPUs (AMD EPYC).", "vibrations by B3LYP-D4 in C-PCM water, in PySCF, 2 runs (14 to 19 atoms): 147 to 285 s each on 16 vCPUs (AMD EPYC).", "relaxation of the lowest candidates by B3LYP-D4 in C-PCM water, in PySCF (19 atoms): 231 s on 8 vCPUs (AMD EPYC).", "search by a learned potential (OrbMol-v2) plus a model of solvation, 3 runs (3 to 10 atoms): 10 to 41 s each on 4 vCPUs (AMD EPYC).", "vibrations by B3LYP-D4 in C-PCM water, in PySCF, 3 runs (3 to 10 atoms): 7 to 106 s each on 4 vCPUs (AMD EPYC).", "def2-TZVPD single points in PySCF, in four functionals in SMD water, and in ωB97M-V also in C-PCM and a vacuum, 5 runs (3 to 19 atoms): 18 to 340 s each on 4 vCPUs (AMD EPYC)."]}